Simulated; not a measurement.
{"formula": "Nb4Fe5Zn", "space_group": "P4/mmm", "property": "electric field gradients and quadrupole couplings", "method": {"name": "r²SCAN", "program": "dft", "known_error": "In our tests on 74 crystals, none a known magnet or with a U, 83 quadrupole couplings lay typically 10% from the measured ones, but small ones can be far off, and in four salts with nearly degenerate d orbitals Fe's Mössbauer splittings were mostly 1.6 to 3 times too large."}, "notes": ["The gradients are for atoms at rest. Vzz is the tensor's principal value of largest size. A coupling is the size of eQVzz/h, for the isotope's tabulated quadrupole moment Q (Stone, IAEA, INDC(NDS)-0833, 2021). A site's number counts its element's sites in the structure's order.", "The gradients are those of the magnetic state, whose order, uneven filling of the orbitals or slight distortion can give a site a gradient or an asymmetry that the structure's symmetry forbids. Where it makes a site's atoms differ, the largest is given. An NQR line leaves out the hyperfine field of that order, which would split it.", "The remaining notes are on the crystal's structure and ground state.", "r²SCAN puts the magnetic metals Cr, Fe and Co too low in energy beside many of their compounds, so one that has been made can seem unstable, most of all where that element is among its competing phases.", "r²SCAN can give a metal moments that are too large, or that the real one lacks, and can choose the wrong order."], "caution": "Some of these results are doubtful; see the notes after them.", "values": {"sites": {"Nb1": {"Vzz_1e21_V_per_m2": 0.07, "asymmetry": 0.0, "Vzz_axis": "along c", "isotope": "93Nb", "quadrupole_coupling_size_MHz": 0.556, "highest_NQR_line_MHz": 0.093}, "Nb2": {"Vzz_1e21_V_per_m2": 3.7, "asymmetry": 0.0, "Vzz_axis": "along c (towards a neighbouring Zn)", "isotope": "93Nb", "quadrupole_coupling_size_MHz": 28.6, "highest_NQR_line_MHz": 4.77}, "Fe1": {"Vzz_1e21_V_per_m2": -0.31, "asymmetry": 0.0}, "Fe2": {"Vzz_1e21_V_per_m2": -1.01, "asymmetry": 0.0}, "Fe3": {"Vzz_1e21_V_per_m2": 0.26, "asymmetry": 0.0}, "Zn": {"Vzz_1e21_V_per_m2": -1.75, "asymmetry": 0.0, "isotope": "67Zn", "quadrupole_coupling_size_MHz": 5.15, "highest_NQR_line_MHz": 1.54}}}, "structure": {"cell": {"a": 3.084, "c": 14.878}, "sites": [["Nb", "2g", 0, 0, 0.1036], ["Nb", "2g", 0, 0, 0.3119], ["Fe", "1c", 0.5, 0.5, 0], ["Fe", "2h", 0.5, 0.5, 0.2072], ["Fe", "2h", 0.5, 0.5, 0.4072], ["Zn", "1b", 0, 0, 0.5]], "relaxed_in": "r²SCAN", "starting_structure": "a guess, made by putting other elements into a known structure and scaling its cell"}, "ground_state": {"method": "r²SCAN", "program": "dft", "energy_above_hull_meV_per_atom": 133, "magnetic_order": "antiferromagnetic", "kind_of_order_is_decided_in_this_method": false}, "notes_on_the_results": {"notes": ["At Nb1, a coarser mesh of k-points changes the gradient by 31%.", "By Löwdin's projections, Nb1's d orbitals hold 4.39 electrons, and dxy + dx²−y² − (dxz + dyz)/2 − dz² is 0.00, with z along the axis of Vzz; Nb2's d orbitals hold 4.50 electrons, and dxy + dx²−y² − (dxz + dyz)/2 − dz² is +0.03, with z along the axis of Vzz. These counts move charge from anions to cations, so they compare only between sites with like neighbours, and to about 0.03 electron. A positive imbalance makes Vzz more positive, but uneven p orbitals, which aren't counted, often outweigh it.", "At Fe1, Fe2, Fe3 and Zn, a coarser mesh of k-points may change the gradient by up to a quarter, or by 0.04 × 10²¹ V/m² where it is small.", "The remaining notes are on the crystal's structure and ground state.", "The magnetic order is undecided, since the lowest states are too close to rank with confidence.", "Against the structure on which the magnetic orders were first compared, the lowest one's relaxation strains the crystal by up to 1.0% and shifts atoms by up to 0.11 Å."]}, "run_times": {"this_property": ["r²SCAN single point with electric field gradients, 2 runs (20 atoms, spin-polarised): 82 s (324 k-points) and 1.8 min (900 k-points) on 16 vCPUs (AMD EPYC).", "r²SCAN single point (20 atoms, 338 k-points, spin-polarised): 95 s on 16 vCPUs (AMD EPYC).", "Together these used 75 vCPU-minutes."]}}